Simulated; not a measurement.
{"formula": "Sr2RhIr3", "space_group": "R-3m", "property": "phonon-limited electrical resistivity", "method": {"name": "An attempt at harmonic phonons and their coupling to the electrons by linear response in r²SCAN, without spin–orbit coupling", "program": "dft", "known_error": "In our tests, several metals that have been made had an imaginary phonon in PBEsol, and of the 48 that didn't, three had one in r²SCAN."}, "notes": ["The run wasn't on the structure given, but on the one to which it relaxes again in r²SCAN without moments."], "caution": "The crystal's structure or ground state is in some doubt; see the notes after the results.", "values": {"resistivity_300K_microohm_cm": null}, "structure": {"cell": {"a": 5.382, "c": 13.64}, "sites": [["Sr", "6c", 0, 0, 0.3756], ["Rh", "3a", 0, 0, 0], ["Ir", "9d", 0.5, 0, 0.5]], "relaxed_in": "r²SCAN", "starting_structure": "a calculated one from the Alexandria database"}, "ground_state": {"method": "r²SCAN", "program": "dft", "energy_above_hull_meV_per_atom": 30, "magnetic_order": "antiferromagnetic", "kind_of_order_is_decided_in_this_method": false}, "notes_on_the_results": {"notes": ["No value is given. The ground state has moments, which a run in PBEsol didn't keep, and this calculation is of the crystal without them.", "In r²SCAN it has an imaginary harmonic phonon, of 4.8i meV at q = (0.33, 0, 0.33) in the reciprocal axes of the cell that is given. The crystal may distort, or be held by its atoms' own motion, or the functional may be wrong. A mode this small can also come from too few k-points. In that phonon, Ir has 60% of the atoms' mean square displacement, Rh 23% and Sr 16%. That displacement is 54% in the plane of a and b and 46% along c. Of the mean square motion between Ir and its nearest neighbours (Rh and Ir), 41% is along the bonds and the rest across them. There were 2 runs, in which the phonons' mesh, the k-points and the Fermi surface's mesh stood for supercells of the following widths. At 13, 40 and 79 Å, some phonons came out imaginary between the calculated wavevectors. At 16, 32 and 97 Å, a calculated phonon was imaginary, at 4.8i meV.", "The remaining notes are on the crystal's structure and ground state.", "The magnetic order is undecided, since the lowest states are too close to rank with confidence. DFT often gives a metal weak moments that the real one lacks, so this one's may not be real.", "Spin–orbit coupling takes the ground state's density of states at the Fermi level from 0.73 to 0.92 per eV per atom. So large a change may come from a sharp peak, and is then unreliable.", "The moments vanish in a run with spin–orbit coupling, so the magnetic order that is given may exist only without it."]}, "run_times": {"this_property": ["r²SCAN single point, 2 runs (6 atoms): 6 s (108 k-points) and 12 s (9×9×9 k-mesh) on 4 vCPUs (Intel Xeon).", "r²SCAN relaxation (6 atoms, 7×7×7 k-mesh, 4 steps): 12 s on 4 vCPUs (Intel Xeon).", "r²SCAN DFPT electron–phonon coupling with its ground state, Boltzmann resistivity and Eliashberg equations, completed despite an imaginary phonon (6 atoms, 432 k-points, 16-point q-mesh, 3,456-point fine k- and q-mesh): 16 min on 60 vCPUs (Intel Xeon).", "r²SCAN DFPT electron–phonon coupling with its ground state, Boltzmann resistivity and Eliashberg equations, stopped early after an imaginary phonon (6 atoms, 6×6×6 k-mesh, 3×3×3 q-mesh): 76 s on 60 vCPUs (Intel Xeon).", "Together these used 17 vCPU-hours."]}}